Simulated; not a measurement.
{"formula": "CaAg(CO3)2", "space_group": "C2/c", "property": "orbital make-up of the electronic states", "method": {"name": "r²SCAN, with Löwdin's projections of the states", "program": "our DFT code", "known_error": "In our tests on 61 crystals, our DFT code and VASP agreed within 0.05 eV on a centre and 1 point on a share nine times in ten, but another choice of orbitals often changes a share by 10 to 60% of itself, and typically moves a centre by 0.1 eV, or by 0.3 for an early metal's d and 0.7 for a metal's p."}, "notes": ["Our DFT code projects the states on free atoms' orbitals, made orthogonal by Löwdin's method, and our own script averages over energy, so counts and shares are approximate.", "A shell's centre is the mean energy of the middle 80% of its filled states, over all its element's atoms, and its marks are the means around their 10% and 90% points. Its count includes its share of the bonds, so a formally empty shell has one too.", "What a shell has below the lowest energy that is counted, as in the 2s bands of N, O and F, is left out, so its count can be short.", "Energies are from the valence-band top, and states are counted down to −12 eV. A shell may have gaps between its marks, so its centre is a mean and needn't be a level. Weight in a distant band can pull a mark far out, and the centre too.", "The shares of the highest filled and the lowest empty state are means over any states that are degenerate with them. Those within 0.3 eV can differ, since a flatter band nearby can outweigh that state.", "The rest of the states lies in shells that aren't named, such as most elements' outer s, or in no orbital, as between the atoms. Most metals' empty p shells aren't projected on, so their neighbours' counts and shares take in part of that weight.", "The empty d shell of Ca is projected on for the shares, and not for the counts.", "The d shell of Ca is wide enough to take in part of the neighbours' states, so its weight in the filled states can be too high.", "The remaining notes are on the crystal's structure and ground state.", "r²SCAN can choose the wrong magnetic order, or give one to a crystal that really has none."], "caution": "The crystal's structure or ground state is in some doubt; see the notes after the results.", "values": {"filled_shells": {"Ag 4d": {"electrons_per_atom": 9.5, "centre_eV": -2.58, "lower_mark_eV": -4.4, "upper_mark_eV": -1.1}, "C 2p": {"electrons_per_atom": 1.4, "centre_eV": -6.55, "lower_mark_eV": -7.2, "upper_mark_eV": -5.3}, "O 2p": {"electrons_per_atom": 4.8, "centre_eV": -3.76, "lower_mark_eV": -7.7, "upper_mark_eV": -1.1}}, "shares_within_0.3_eV_of_the_valence_band_top_percent": {"O 2p": 69, "Ag 4d": 28, "Ca 3d": 1, "the rest": 2}, "shares_within_0.3_eV_of_the_conduction_band_bottom_percent": {"O 2p": 56, "Ag 4d": 39, "C 2p": 1, "the rest": 4}, "shares_of_the_highest_filled_state_percent": {"O 2p": 73, "Ag 4d": 24, "C 2p": 1, "the rest": 1}, "shares_of_the_lowest_empty_state_percent": {"O 2p": 49, "Ag 4d": 46, "C 2p": 1, "the rest": 4}}, "structure": {"cell": {"a": 7.992, "b": 10.203, "c": 6.332, "beta": 107.69}, "sites": [["Ag", "4e", 0, 0.1122, 0.25], ["Ca", "4e", 0, 0.5944, 0.25], ["C", "8f", 0.2464, 0.1504, 0.7335], ["O", "8f", 0.1263, 0.4089, 0.1277], ["O", "8f", 0.1287, 0.0783, 0.5974], ["O", "8f", 0.2335, 0.2751, 0.7286]], "relaxed_in": "r²SCAN", "starting_structure": "a calculated one from the Alexandria database"}, "ground_state": {"method": "r²SCAN", "program": "our DFT code", "energy_above_hull_meV_per_atom": 35, "magnetic_order": "antiferromagnetic"}, "notes_on_the_results": {"notes": ["The remaining notes are on the crystal's structure and ground state.", "Without a U, the gap in r²SCAN of a compound with moments on an open d shell can be several times too narrow."]}, "run_times": {"this_property": ["Our DFT code, r²SCAN single point with density of states, 2 runs (40 atoms, 60 k-points, 432-point k-mesh for the density of states, spin-polarised): 3.5 to 4.0 min each on 16 vCPUs (AMD EPYC).", "Of these, the runs added for the analysis of the shells (methods run: r²SCAN) used 57 vCPU-minutes.", "Of these, the runs added for the analysis of the band edges (methods run: r²SCAN) used 65 vCPU-minutes.", "A calculation may also rest on runs that weren't added for it."]}}